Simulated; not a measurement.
{"series": "dissociative adsorption, as the crystal changes (reaction: SiH₄(g) → SiH₃* + H*; face: (001)-2×1; cover of the other sites: none; site: the two atoms of one dimer)", "what_changes": "the crystal", "about": "These values are gathered from the members' own records, and the series may have further members that aren't given here. A pair of members is compared in the methods that have both. The methods disagree on it if two put it in opposite orders, each by more than any stated margin, and it's otherwise too close to tell if one is within that margin. Signs are counted likewise. A percentage is null where the mean size is within the margin. Agreement between methods doesn't show that they're right.", "quantities": [{"quantity": "the barrier from the lowest earlier minimum on the surface to the saddle, in eV", "methods_and_checks": ["Plane-wave PAW DFT on slabs in the DFT code, with no zero-point terms. A learned potential proposed the structures, r²SCAN+rVV10 converged them, and any other method is a single point on those. This sort of step missed our check against measurements. Against 3 measured activation energies of hydrides' and HCl's sticking on Si(001) and Ge(001), with zero-point terms added and the lowest of our mechanisms for each, r²SCAN+rVV10 was off by 0.33 eV on average (98% of their mean size), and too low in each. On the same structures the error was 0.26 eV (77%) in HSE06-D3(BJ), 0.21 eV (62%) in rev-vdW-DF2, 0.19 eV (57%) in RPBE. An apparent activation energy of sticking is only a rough measure of the saddle's energy from the gas. RPBE has no dispersion term, so can put a state that dispersion binds, as it does a large adsorbed molecule, far too high. The methods' agreement is therefore also counted without it."], "members": [{"member": "Ge, at the two atoms of one dimer (bare Ge and bare Ge)", "r²SCAN+rVV10": 0.57, "HSE06-D3(BJ)": 0.68, "rev-vdW-DF2": 0.68, "RPBE": 0.54}, {"member": "Si, at the two atoms of one dimer (bare Si and bare Si)", "note": "Its own record lists a doubt.", "r²SCAN+rVV10": 0.23, "HSE06-D3(BJ)": 0.26, "rev-vdW-DF2": 0.3, "RPBE": 0.28}, {"member": "Si₀.₂₅Ge₀.₇₅, at the two atoms of one dimer (bare Si and bare Si)", "r²SCAN+rVV10": 0.22, "HSE06-D3(BJ)": 0.25, "rev-vdW-DF2": 0.31, "RPBE": 0.31}, {"member": "Si₀.₅Ge₀.₅, at the two atoms of one dimer (bare Si and bare Si)", "r²SCAN+rVV10": 0.4, "HSE06-D3(BJ)": 0.46, "rev-vdW-DF2": 0.48, "RPBE": 0.27}, {"member": "Si₀.₇₅Ge₀.₂₅, at the two atoms of one dimer (bare Si and bare Si)", "r²SCAN+rVV10": 0.27, "HSE06-D3(BJ)": 0.34, "rev-vdW-DF2": 0.35, "RPBE": 0.17}], "agreement": {"margin": 0.03, "all methods but RPBE": {"on_each_member's_sign": {"agree": 5, "disagree": 0}, "on_each_pair's_order": {"agree": 9, "disagree": 0, "too_close_to_tell": 1}}, "all methods": {"on_each_member's_sign": {"agree": 5, "disagree": 0}, "on_each_pair's_order": {"agree": 5, "disagree": 3, "too_close_to_tell": 2}}, "HSE06-D3(BJ) against r²SCAN+rVV10": {"on_each_member's_sign": {"agree": 5, "disagree": 0}, "on_each_pair's_order": {"agree": 9, "disagree": 0, "too_close_to_tell": 1}, "mean_difference": 0.06, "mean_absolute_difference_as_percent_of_the_mean_size": 17.8, "mean_absolute_difference_in_changes_between_members_as_percent_of_their_mean_size": 23.0}, "rev-vdW-DF2 against r²SCAN+rVV10": {"on_each_member's_sign": {"agree": 5, "disagree": 0}, "on_each_pair's_order": {"agree": 9, "disagree": 0, "too_close_to_tell": 1}, "mean_difference": 0.086, "mean_absolute_difference_as_percent_of_the_mean_size": 25.4, "mean_absolute_difference_in_changes_between_members_as_percent_of_their_mean_size": 10.3}, "RPBE against r²SCAN+rVV10": {"on_each_member's_sign": {"agree": 5, "disagree": 0}, "on_each_pair's_order": {"agree": 5, "disagree": 3, "too_close_to_tell": 2}, "mean_difference": -0.024, "mean_absolute_difference_as_percent_of_the_mean_size": 23.7, "mean_absolute_difference_in_changes_between_members_as_percent_of_their_mean_size": 67.8}}}, {"quantity": "the largest rise on the whole way from the reactants to the products, any desorption included, in eV", "methods_and_checks": ["Plane-wave PAW DFT on slabs in the DFT code, with no zero-point terms. A learned potential proposed the structures, r²SCAN+rVV10 converged them, and any other method is a single point on those. This sort of step missed our check against measurements. Against 3 measured activation energies of hydrides' and HCl's sticking on Si(001) and Ge(001), with zero-point terms added and the lowest of our mechanisms for each, r²SCAN+rVV10 was off by 0.33 eV on average (98% of their mean size), and too low in each. On the same structures the error was 0.26 eV (77%) in HSE06-D3(BJ), 0.21 eV (62%) in rev-vdW-DF2, 0.19 eV (57%) in RPBE. An apparent activation energy of sticking is only a rough measure of the saddle's energy from the gas. RPBE has no dispersion term, so can put a state that dispersion binds, as it does a large adsorbed molecule, far too high. The methods' agreement is therefore also counted without it."], "members": [{"member": "Ge, at the two atoms of one dimer (bare Ge and bare Ge)", "r²SCAN+rVV10": 0.57, "HSE06-D3(BJ)": 0.68, "rev-vdW-DF2": 0.68, "RPBE": 0.75}, {"member": "Si, at the two atoms of one dimer (bare Si and bare Si)", "note": "Its own record lists a doubt.", "r²SCAN+rVV10": 0.23, "HSE06-D3(BJ)": 0.26, "rev-vdW-DF2": 0.3, "RPBE": 0.28}, {"member": "Si₀.₂₅Ge₀.₇₅, at the two atoms of one dimer (bare Si and bare Si)", "r²SCAN+rVV10": 0.22, "HSE06-D3(BJ)": 0.25, "rev-vdW-DF2": 0.31, "RPBE": 0.38}, {"member": "Si₀.₅Ge₀.₅, at the two atoms of one dimer (bare Si and bare Si)", "r²SCAN+rVV10": 0.4, "HSE06-D3(BJ)": 0.46, "rev-vdW-DF2": 0.48, "RPBE": 0.38}, {"member": "Si₀.₇₅Ge₀.₂₅, at the two atoms of one dimer (bare Si and bare Si)", "r²SCAN+rVV10": 0.27, "HSE06-D3(BJ)": 0.34, "rev-vdW-DF2": 0.35, "RPBE": 0.33}], "agreement": {"margin": 0.03, "all methods but RPBE": {"on_each_member's_sign": {"agree": 5, "disagree": 0}, "on_each_pair's_order": {"agree": 9, "disagree": 0, "too_close_to_tell": 1}}, "all methods": {"on_each_member's_sign": {"agree": 5, "disagree": 0}, "on_each_pair's_order": {"agree": 7, "disagree": 1, "too_close_to_tell": 2}}, "HSE06-D3(BJ) against r²SCAN+rVV10": {"on_each_member's_sign": {"agree": 5, "disagree": 0}, "on_each_pair's_order": {"agree": 9, "disagree": 0, "too_close_to_tell": 1}, "mean_difference": 0.06, "mean_absolute_difference_as_percent_of_the_mean_size": 17.8, "mean_absolute_difference_in_changes_between_members_as_percent_of_their_mean_size": 23.0}, "rev-vdW-DF2 against r²SCAN+rVV10": {"on_each_member's_sign": {"agree": 5, "disagree": 0}, "on_each_pair's_order": {"agree": 9, "disagree": 0, "too_close_to_tell": 1}, "mean_difference": 0.086, "mean_absolute_difference_as_percent_of_the_mean_size": 25.4, "mean_absolute_difference_in_changes_between_members_as_percent_of_their_mean_size": 10.3}, "RPBE against r²SCAN+rVV10": {"on_each_member's_sign": {"agree": 5, "disagree": 0}, "on_each_pair's_order": {"agree": 7, "disagree": 1, "too_close_to_tell": 2}, "mean_difference": 0.086, "mean_absolute_difference_as_percent_of_the_mean_size": 27.8, "mean_absolute_difference_in_changes_between_members_as_percent_of_their_mean_size": 58.6}}}, {"quantity": "the saddle's energy from the gas, in eV", "methods_and_checks": ["Plane-wave PAW DFT on slabs in the DFT code, with no zero-point terms. A learned potential proposed the structures, r²SCAN+rVV10 converged them, and any other method is a single point on those. This sort of step missed our check against measurements. Against 3 measured activation energies of hydrides' and HCl's sticking on Si(001) and Ge(001), with zero-point terms added and the lowest of our mechanisms for each, r²SCAN+rVV10 was off by 0.33 eV on average (98% of their mean size), and too low in each. On the same structures the error was 0.26 eV (77%) in HSE06-D3(BJ), 0.21 eV (62%) in rev-vdW-DF2, 0.19 eV (57%) in RPBE. An apparent activation energy of sticking is only a rough measure of the saddle's energy from the gas. RPBE has no dispersion term, so can put a state that dispersion binds, as it does a large adsorbed molecule, far too high. The methods' agreement is therefore also counted without it."], "members": [{"member": "Ge, at the two atoms of one dimer (bare Ge and bare Ge)", "r²SCAN+rVV10": 0.2, "HSE06-D3(BJ)": 0.2, "rev-vdW-DF2": 0.4, "RPBE": 0.75}, {"member": "Si, at the two atoms of one dimer (bare Si and bare Si)", "note": "Its own record lists a doubt.", "r²SCAN+rVV10": -0.18, "HSE06-D3(BJ)": -0.24, "rev-vdW-DF2": -0.06, "RPBE": 0.29}, {"member": "Si₀.₂₅Ge₀.₇₅, at the two atoms of one dimer (bare Si and bare Si)", "r²SCAN+rVV10": -0.12, "HSE06-D3(BJ)": -0.17, "rev-vdW-DF2": 0.04, "RPBE": 0.38}, {"member": "Si₀.₅Ge₀.₅, at the two atoms of one dimer (bare Si and bare Si)", "r²SCAN+rVV10": -0.12, "HSE06-D3(BJ)": -0.17, "rev-vdW-DF2": 0.04, "RPBE": 0.38}, {"member": "Si₀.₇₅Ge₀.₂₅, at the two atoms of one dimer (bare Si and bare Si)", "r²SCAN+rVV10": -0.14, "HSE06-D3(BJ)": -0.19, "rev-vdW-DF2": -0.01, "RPBE": 0.33}], "agreement": {"margin": 0.03, "all methods but RPBE": {"on_each_member's_sign": {"agree": 2, "disagree": 2, "too_close_to_tell": 1}, "on_each_pair's_order": {"agree": 7, "disagree": 0, "too_close_to_tell": 3}}, "all methods": {"on_each_member's_sign": {"agree": 1, "disagree": 4}, "on_each_pair's_order": {"agree": 7, "disagree": 0, "too_close_to_tell": 3}}, "HSE06-D3(BJ) against r²SCAN+rVV10": {"on_each_member's_sign": {"agree": 5, "disagree": 0}, "on_each_pair's_order": {"agree": 7, "disagree": 0, "too_close_to_tell": 3}, "mean_difference": -0.042, "mean_absolute_difference_as_percent_of_the_mean_size": 27.6, "mean_absolute_difference_in_changes_between_members_as_percent_of_their_mean_size": 15.4}, "rev-vdW-DF2 against r²SCAN+rVV10": {"on_each_member's_sign": {"agree": 2, "disagree": 2, "too_close_to_tell": 1}, "on_each_pair's_order": {"agree": 7, "disagree": 0, "too_close_to_tell": 3}, "mean_difference": 0.154, "mean_absolute_difference_as_percent_of_the_mean_size": 101.3, "mean_absolute_difference_in_changes_between_members_as_percent_of_their_mean_size": 24.4}, "RPBE against r²SCAN+rVV10": {"on_each_member's_sign": {"agree": 1, "disagree": 4}, "on_each_pair's_order": {"agree": 7, "disagree": 0, "too_close_to_tell": 3}, "mean_difference": 0.498, "mean_absolute_difference_as_percent_of_the_mean_size": 327.6, "mean_absolute_difference_in_changes_between_members_as_percent_of_their_mean_size": 24.4}}}, {"quantity": "the adsorption energy, in eV", "methods_and_checks": ["Plane-wave PAW DFT on slabs in the DFT code, with no zero-point terms. A learned potential proposed the structures, r²SCAN+rVV10 converged them, and any other method is a single point on those. This sort of step missed our check against measurements. Against 3 measured activation energies of hydrides' and HCl's sticking on Si(001) and Ge(001), with zero-point terms added and the lowest of our mechanisms for each, r²SCAN+rVV10 was off by 0.33 eV on average (98% of their mean size), and too low in each. On the same structures the error was 0.26 eV (77%) in HSE06-D3(BJ), 0.21 eV (62%) in rev-vdW-DF2, 0.19 eV (57%) in RPBE. An apparent activation energy of sticking is only a rough measure of the saddle's energy from the gas. RPBE has no dispersion term, so can put a state that dispersion binds, as it does a large adsorbed molecule, far too high. The methods' agreement is therefore also counted without it."], "members": [{"member": "Ge, at the two atoms of one dimer (bare Ge and bare Ge)", "r²SCAN+rVV10": -0.37, "HSE06-D3(BJ)": -0.48, "rev-vdW-DF2": -0.28, "RPBE": 0.21}, {"member": "Si, at the two atoms of one dimer (bare Si and bare Si)", "note": "Its own record lists a doubt.", "r²SCAN+rVV10": -0.41, "HSE06-D3(BJ)": -0.5, "rev-vdW-DF2": -0.36, "RPBE": 0.01}, {"member": "Si₀.₂₅Ge₀.₇₅, at the two atoms of one dimer (bare Si and bare Si)", "r²SCAN+rVV10": -0.34, "HSE06-D3(BJ)": -0.41, "rev-vdW-DF2": -0.27, "RPBE": 0.07}, {"member": "Si₀.₅Ge₀.₅, at the two atoms of one dimer (bare Si and bare Si)", "r²SCAN+rVV10": -0.52, "HSE06-D3(BJ)": -0.63, "rev-vdW-DF2": -0.45, "RPBE": 0.11}, {"member": "Si₀.₇₅Ge₀.₂₅, at the two atoms of one dimer (bare Si and bare Si)", "r²SCAN+rVV10": -0.42, "HSE06-D3(BJ)": -0.54, "rev-vdW-DF2": -0.36, "RPBE": 0.16}], "agreement": {"margin": 0.03, "all methods but RPBE": {"on_each_member's_sign": {"agree": 5, "disagree": 0}, "on_each_pair's_order": {"agree": 7, "disagree": 0, "too_close_to_tell": 3}}, "all methods": {"on_each_member's_sign": {"agree": 0, "disagree": 4, "too_close_to_tell": 1}, "on_each_pair's_order": {"agree": 4, "disagree": 5, "too_close_to_tell": 1}}, "HSE06-D3(BJ) against r²SCAN+rVV10": {"on_each_member's_sign": {"agree": 5, "disagree": 0}, "on_each_pair's_order": {"agree": 7, "disagree": 0, "too_close_to_tell": 3}, "mean_difference": -0.1, "mean_absolute_difference_as_percent_of_the_mean_size": 24.3, "mean_absolute_difference_in_changes_between_members_as_percent_of_their_mean_size": 29.3}, "rev-vdW-DF2 against r²SCAN+rVV10": {"on_each_member's_sign": {"agree": 5, "disagree": 0}, "on_each_pair's_order": {"agree": 8, "disagree": 0, "too_close_to_tell": 2}, "mean_difference": 0.068, "mean_absolute_difference_as_percent_of_the_mean_size": 16.5, "mean_absolute_difference_in_changes_between_members_as_percent_of_their_mean_size": 22.0}, "RPBE against r²SCAN+rVV10": {"on_each_member's_sign": {"agree": 0, "disagree": 4, "too_close_to_tell": 1}, "on_each_pair's_order": {"agree": 5, "disagree": 3, "too_close_to_tell": 2}, "mean_difference": 0.524, "mean_absolute_difference_as_percent_of_the_mean_size": 127.2, "mean_absolute_difference_in_changes_between_members_as_percent_of_their_mean_size": 146.3}}}, {"quantity": "the reaction energy, in eV", "methods_and_checks": ["Plane-wave PAW DFT on slabs in the DFT code, with no zero-point terms. A learned potential proposed the structures, r²SCAN+rVV10 converged them, and any other method is a single point on those. This sort of step missed our check against measurements. Against 3 measured activation energies of hydrides' and HCl's sticking on Si(001) and Ge(001), with zero-point terms added and the lowest of our mechanisms for each, r²SCAN+rVV10 was off by 0.33 eV on average (98% of their mean size), and too low in each. On the same structures the error was 0.26 eV (77%) in HSE06-D3(BJ), 0.21 eV (62%) in rev-vdW-DF2, 0.19 eV (57%) in RPBE. An apparent activation energy of sticking is only a rough measure of the saddle's energy from the gas. RPBE has no dispersion term, so can put a state that dispersion binds, as it does a large adsorbed molecule, far too high. The methods' agreement is therefore also counted without it."], "members": [{"member": "Ge, at the two atoms of one dimer (bare Ge and bare Ge)", "r²SCAN+rVV10": -1.54, "HSE06-D3(BJ)": -1.6, "rev-vdW-DF2": -1.16, "RPBE": -0.83}, {"member": "Si, at the two atoms of one dimer (bare Si and bare Si)", "note": "Its own record lists a doubt.", "r²SCAN+rVV10": -2.28, "HSE06-D3(BJ)": -2.33, "rev-vdW-DF2": -2.04, "RPBE": -1.69}, {"member": "Si₀.₂₅Ge₀.₇₅, at the two atoms of one dimer (bare Si and bare Si)", "r²SCAN+rVV10": -2.21, "HSE06-D3(BJ)": -2.25, "rev-vdW-DF2": -1.91, "RPBE": -1.6}, {"member": "Si₀.₅Ge₀.₅, at the two atoms of one dimer (bare Si and bare Si)", "r²SCAN+rVV10": -2.21, "HSE06-D3(BJ)": -2.25, "rev-vdW-DF2": -1.92, "RPBE": -1.59}, {"member": "Si₀.₇₅Ge₀.₂₅, at the two atoms of one dimer (bare Si and bare Si)", "r²SCAN+rVV10": -2.22, "HSE06-D3(BJ)": -2.27, "rev-vdW-DF2": -1.98, "RPBE": -1.63}], "agreement": {"margin": 0.03, "all methods but RPBE": {"on_each_member's_sign": {"agree": 5, "disagree": 0}, "on_each_pair's_order": {"agree": 7, "disagree": 0, "too_close_to_tell": 3}}, "all methods": {"on_each_member's_sign": {"agree": 5, "disagree": 0}, "on_each_pair's_order": {"agree": 7, "disagree": 0, "too_close_to_tell": 3}}, "HSE06-D3(BJ) against r²SCAN+rVV10": {"on_each_member's_sign": {"agree": 5, "disagree": 0}, "on_each_pair's_order": {"agree": 7, "disagree": 0, "too_close_to_tell": 3}, "mean_difference": -0.048, "mean_absolute_difference_as_percent_of_the_mean_size": 2.3, "mean_absolute_difference_in_changes_between_members_as_percent_of_their_mean_size": 3.4}, "rev-vdW-DF2 against r²SCAN+rVV10": {"on_each_member's_sign": {"agree": 5, "disagree": 0}, "on_each_pair's_order": {"agree": 7, "disagree": 0, "too_close_to_tell": 3}, "mean_difference": 0.29, "mean_absolute_difference_as_percent_of_the_mean_size": 13.9, "mean_absolute_difference_in_changes_between_members_as_percent_of_their_mean_size": 22.8}, "RPBE against r²SCAN+rVV10": {"on_each_member's_sign": {"agree": 5, "disagree": 0}, "on_each_pair's_order": {"agree": 7, "disagree": 0, "too_close_to_tell": 3}, "mean_difference": 0.624, "mean_absolute_difference_as_percent_of_the_mean_size": 29.8, "mean_absolute_difference_in_changes_between_members_as_percent_of_their_mean_size": 18.1}}}]}